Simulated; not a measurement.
{"title": "Co-reactant's ligand exchange, on hydroxylated α-Al₂O₃(0001), with 15.3 bridging OH per nm²: first Al(iBu)₃ binds at O–H and loses iBu as isobutane; and in this step H₂O replaces the grafted group's iBu with OH, releasing isobutane", "sort": "co-reactant's ligand exchange", "process": "Steps of this sort occur in a co-reactant's half-cycle of atomic layer deposition. These molecules and this surface are one of many combinations that were calculated for comparison, and need not be a working process.", "equation": "O–Al(iBu)₂* + H₂O → O–Al(iBu)(OH)* + isobutane", "notation": "A star marks what is bound to the surface. The atoms before a grafted atom count the surface's hydrogens that its ligands have taken, and it may be bonded to more. iBu is isobutyl.", "surface": "hydroxylated α-Al₂O₃(0001), with 15.3 bridging OH per nm², carrying the product of O–H* + Al(iBu)₃ → O–Al(iBu)₂* + isobutane. Its Al atom is bonded to one O and one OH of the face's own", "molecules": ["Al(iBu)₃, triisobutylaluminium (TIBA)", "H₂O, water", "isobutane"], "series": [{"series": "on several surfaces: first Al(iBu)₃ binds at X–H and loses iBu as isobutane; and in this step H₂O replaces the grafted group's iBu with OH, releasing isobutane", "what_changes": "the surface", "here": "hydroxylated α-Al₂O₃(0001), with 15.3 bridging OH per nm²"}, {"series": "on hydroxylated α-Al₂O₃(0001), with 15.3 bridging OH per nm²: first AlL₃ binds at O–H and loses L as HL; and in this step H₂O replaces the grafted group's L with OH, releasing HL", "what_changes": "the ligand L", "here": "iBu"}], "method": {"slab": "The slab was cut from the bulk crystal, with 4 Al–O₃–Al layers, of which the lowest is held. Each outer Al was replaced by three H. Its back is bare and relaxed. The cell has r²SCAN+rVV10's own lattice constants. For this record DFT relaxed all but the 35 held atoms of the slab's 180 (Al₅₀C₈H₃₈O₈₄), in a periodic cell of 12.58 by 12.58 Å at 120° (1.37 nm²) that is 25 Å high. Any DFT that went into making the slab beforehand, as for its lattice constants, was done in our DFT code, another plane-wave PAW code.", "dft": "Plane-wave PAW DFT in VASP 6.6.1, with a cutoff of 500 eV, the Γ point alone, Gaussian smearing of 0.01 eV and a dipole correction. Each gas is one molecule in a box, at the same cutoff. The PAW datasets are VASP's Al, C_GW_new, H_GW and O_GW_new, whose projectors are applied in real space on slabs. Structures were converged on r²SCAN+rVV10's own forces, to 0.03 eV/Å unless a doubt says otherwise, by our optimiser, in which a learned potential only chooses the next point. Each energy is then a single point from a fresh start, with its total moment held at a whole number. Where a closed shell on a slab had orbitals that polarise easily, or a narrow gap, a start with opposed moments was tried too, and a triplet if that won, if the gap was narrow or, in r²SCAN+rVV10, if one atom had filled and empty levels close together. A molecule with a small gap was tried at other total moments. Other methods began from r²SCAN+rVV10's moments, and on a slab kept an open shell's total. The lowest state is given, and that search can miss a lower one. The values in HSE06-D3(BJ), rev-vdW-DF2 and RPBE are such single points on r²SCAN+rVV10's structures, and not those methods' own minima or saddles. RPBE has no dispersion term, so can put a state that dispersion binds, as it does a large adsorbed molecule, far too high. Short launches in RPBE start each run, seed its spins, and print the charges of r²SCAN+rVV10's orbitals, which they then hold still. Their energies and forces, of which VASP can warn, aren't used.", "search": "Paths were searched with the potential PET-MAD (PET-MAD-S 1.6, learned from r²SCAN without spin), with D3(BJ) added. From 8 choices of reacting atoms it relaxed 206 poses with the bonds half made, tried to climb from 33 of them to saddles, and drove the bonds from 20 other starts, and found 36 paths, repeats included. The choices were of these sorts: at the grafted Al, with the molecule's hydrogen going straight to the iBu; at the grafted Al, with the molecule's proton passed on by an OH bonded to two Al; at the grafted Al, with the molecule's proton passed on by an OH bonded to three Al. A second learned potential made 161 further searches for saddles and relaxed 200 poses of the adsorbed gas. The path that is given began as the second potential's proposal. 10 of the lowest paths were then tried in DFT. The record gives one that runs downhill from the gas if there is one, and otherwise the lowest, preferring those without side reactions. Each saddle has a negative curvature in DFT, and was followed down on both sides. A lower path, or another reaction altogether, may exist. Any barrier between the gas and the path's start wasn't searched for in DFT.", "zero_point_terms": "They are harmonic, from the vibrations of 15 atoms at and around the reacting bonds, with all the others held. Each is for r²SCAN+rVV10's own states, and needn't suit a method whose value is between others. None is given for a value whose free molecule isn't wholly among those atoms. DFT's are from central differences of 0.03 Å, which soften the turning of an X–H, so that a free H₂'s or HF's reads up to about 200i cm⁻¹. "}, "known_errors": ["This sort of step missed our check against measurements. Against 4 measured apparent activation energies, of silanes with silica's OH and of water with Al–CH₃, with zero-point terms added, r²SCAN+rVV10 was off by 0.27 eV on average (31% of their mean size), and too low in 2. On the same structures the error was 0.26 eV (30%) in HSE06-D3(BJ), 0.28 eV (33%) in rev-vdW-DF2, 0.48 eV (56%) in RPBE. Of 5 differences over 0.3 eV between those cases, r²SCAN+rVV10 had the right sign in 3, and was off by 0.45 eV (55%) on average. One reference was measured in supercritical CO₂, and one is our slope through two measured rates. No barrier of a metal precursor, or on a nitride, was checked. As a rough test of energies, one molecule's ligand exchanges in r²SCAN+rVV10 released this share of a whole cycle's measured heat, which includes the film's condensation: 72% for Al₂O₃. These checks, and any counts of repeated searches, are from calculations in our DFT code, another code. On our DFT code's structures for 81 cases, VASP's barriers and energies differed from that code's by a mean 0.016 eV in r²SCAN+rVV10 (1.4% of their mean size), by 0.009 eV or less in HSE06-D3(BJ) and RPBE (under 1%), and by 0.031 eV in rev-vdW-DF2 (3%). In the 38 quickest of 64 cases that were repeated whole, r²SCAN+rVV10's values differed by a median 0.013 eV (1%). But three of those searches ended with another path or site, and had values up to fourfold, or 1.5 eV, apart.", "In 97 random steps of this kind, searched with one potential, a second search with twice the tries found a path more than 0.1 eV lower, or one with no barrier, in 16, where barriers averaged 0.9 eV. Three slower ones hadn't ended, and neither search can find a mechanism that wasn't among its routes.", "In our DFT code, a finer k-mesh moved barriers and reaction energies by under 0.01 eV on average (under 1%), and by 0.17 eV at most.", "Energies are electronic ones, extrapolated to no smearing, with no zero-point, thermal or entropy terms and no spin–orbit coupling. They hold for this slab and coverage, and the slab's size wasn't varied for this case."], "reacting_bonds": {"site_and_mechanism": "at the grafted Al, with the molecule's hydrogen going straight to the iBu", "bonds_to_form": ["H182–C171", "Al154–O181"], "bonds_to_break": ["O181–H182", "Al154–C171"]}, "outcome": "One saddle was found on the path.", "values": [{"quantity": "barrier", "definition": "The energy of the saddle less that of the adsorbed complex. The path itself starts 0.31 eV above the latter, and no barrier between those two was calculated.", "eV": {"r²SCAN+rVV10": 0.79, "HSE06-D3(BJ)": 0.91, "rev-vdW-DF2": 0.81, "RPBE": 0.75}, "agreement": "The slab's 3 methods with dispersion span 0.12 eV, or 15% of r²SCAN+rVV10's value.", "zero_point_term_to_add_eV": {"r²SCAN+rVV10": -0.07}}, {"quantity": "saddle's energy from the gas", "definition": "The energy of the saddle less that of the reactants apart. It's negative where the saddle lies below the gas's level.", "eV": {"r²SCAN+rVV10": 0.04, "HSE06-D3(BJ)": 0.23, "rev-vdW-DF2": 0.13, "RPBE": 0.51}, "agreement": "The slab's 3 methods with dispersion agree on the sign, and span 0.19 eV. RPBE, without dispersion, has the same sign as r²SCAN+rVV10.", "zero_point_term_to_add_eV": {"r²SCAN+rVV10": 0.02}}, {"quantity": "reverse barrier", "definition": "The energy of the saddle less that of the path's end.", "eV": {"r²SCAN+rVV10": 2.26, "HSE06-D3(BJ)": 2.3, "rev-vdW-DF2": 2.21, "RPBE": 2.43}, "agreement": "The slab's 3 methods with dispersion span 0.09 eV, or 4% of r²SCAN+rVV10's value.", "zero_point_term_to_add_eV": {"r²SCAN+rVV10": -0.1}}, {"quantity": "adsorption energy", "definition": "The energy of the adsorbed complex less that of the reactants apart. It's negative where the gas binds, before it reacts. Only places near the reacting sites were searched.", "eV": {"r²SCAN+rVV10": -0.75, "HSE06-D3(BJ)": -0.68, "rev-vdW-DF2": -0.68, "RPBE": -0.24}, "agreement": "The slab's 3 methods with dispersion agree on the sign, and span 0.07 eV, or 9% of r²SCAN+rVV10's value. RPBE, without dispersion, has the same sign as r²SCAN+rVV10.", "zero_point_term_to_add_eV": {"r²SCAN+rVV10": 0.1}}, {"quantity": "reaction energy", "definition": "The energy of the products apart less that of the reactants apart. It's negative where the step releases energy. The surface after was relaxed from this path's end, and may not be in its lowest form.", "eV": {"r²SCAN+rVV10": -1.77, "HSE06-D3(BJ)": -1.6, "rev-vdW-DF2": -1.69, "RPBE": -2.13}, "agreement": "The slab's 3 methods with dispersion agree on the sign, and span 0.17 eV, or 10% of r²SCAN+rVV10's value. RPBE, without dispersion, has the same sign as r²SCAN+rVV10."}, {"quantity": "reaction energy before anything leaves", "definition": "The energy of the path's end less that of the reactants apart.", "eV": {"r²SCAN+rVV10": -2.21, "HSE06-D3(BJ)": -2.07, "rev-vdW-DF2": -2.08, "RPBE": -1.92}, "agreement": "The slab's 3 methods with dispersion agree on the sign, and span 0.14 eV, or 6% of r²SCAN+rVV10's value. RPBE, without dispersion, has the same sign as r²SCAN+rVV10.", "zero_point_term_to_add_eV": {"r²SCAN+rVV10": 0.12}}, {"quantity": "desorption energy of what leaves", "definition": "The energy of the products apart less that of the path's end. It includes the surface's relaxation afterwards, and no barrier to it was searched for.", "eV": {"r²SCAN+rVV10": 0.45, "HSE06-D3(BJ)": 0.47, "rev-vdW-DF2": 0.39, "RPBE": -0.21}, "agreement": "The slab's 3 methods with dispersion agree on the sign, and span 0.08 eV, or 18% of r²SCAN+rVV10's value. RPBE, without dispersion, has the opposite sign to r²SCAN+rVV10."}], "rate_constants": {"about": "log₁₀ of rates in s⁻¹ over one saddle at one site, by harmonic transition-state theory. Each takes its method's energies, and r²SCAN+rVV10's quantum vibrations of the atoms that the zero-point terms cover, with those under 50 cm⁻¹ raised to that. The spread is that of the methods with dispersion. It isn't the whole error, since tunnelling, other paths, anharmonic motion and the other atoms' entropy are left out. None is given where a barrier is too low for the theory, or from a molecule that the method binds by under 3kT. They haven't been checked against measurements, and aren't rates of growth or etching.", "tables": [{"of": "From the gas over the saddle. It's for a free site and an ideal gas at 1 Torr, and holds while adsorbed molecules mostly desorb again. None is given where they would mostly fill the site.", "rates": [{"celsius": 100, "log10_per_second": {"r²SCAN+rVV10": 1.3, "HSE06-D3(BJ)": -1.2, "rev-vdW-DF2": 0.1, "RPBE": -4.9}, "spread_in_decades": 2.5}, {"celsius": 200, "log10_per_second": {"r²SCAN+rVV10": 1.5, "HSE06-D3(BJ)": -0.5, "rev-vdW-DF2": 0.5, "RPBE": -3.5}, "spread_in_decades": 2.0}, {"celsius": 300, "log10_per_second": {"r²SCAN+rVV10": 1.6, "HSE06-D3(BJ)": -0.1, "rev-vdW-DF2": 0.8, "RPBE": -2.5}, "spread_in_decades": 1.7}, {"celsius": 400, "log10_per_second": {"r²SCAN+rVV10": 1.6, "HSE06-D3(BJ)": 0.2, "rev-vdW-DF2": 1.0, "RPBE": -1.8}, "spread_in_decades": 1.4}]}, {"of": "From the adsorbed complex over the saddle. The molecule can desorb instead, so this doesn't rank gases by how readily they react.", "rates": [{"celsius": 100, "log10_per_second": {"r²SCAN+rVV10": 2.5, "HSE06-D3(BJ)": 0.8, "rev-vdW-DF2": 2.2, "RPBE": 3.1}, "spread_in_decades": 1.7}, {"celsius": 200, "log10_per_second": {"r²SCAN+rVV10": 4.5, "HSE06-D3(BJ)": 3.2, "rev-vdW-DF2": 4.3, "RPBE": 5.0}, "spread_in_decades": 1.3}, {"celsius": 300, "log10_per_second": {"r²SCAN+rVV10": 5.9, "HSE06-D3(BJ)": 4.8, "rev-vdW-DF2": 5.7, "RPBE": null}, "spread_in_decades": 1.1}, {"celsius": 400, "log10_per_second": {"r²SCAN+rVV10": 6.8, "HSE06-D3(BJ)": 5.9, "rev-vdW-DF2": 6.6, "RPBE": null}, "spread_in_decades": 0.9}]}, {"of": "Backwards from the path's end over the saddle. The molecule can desorb instead, so this doesn't rank gases by how readily they react.", "rates": [{"celsius": 100, "log10_per_second": {"r²SCAN+rVV10": -16.8, "HSE06-D3(BJ)": -17.4, "rev-vdW-DF2": -16.2, "RPBE": null}, "spread_in_decades": 1.2}, {"celsius": 200, "log10_per_second": {"r²SCAN+rVV10": -10.6, "HSE06-D3(BJ)": -11.1, "rev-vdW-DF2": -10.2, "RPBE": null}, "spread_in_decades": 0.9}, {"celsius": 300, "log10_per_second": {"r²SCAN+rVV10": -6.6, "HSE06-D3(BJ)": -7.0, "rev-vdW-DF2": -6.3, "RPBE": null}, "spread_in_decades": 0.7}, {"celsius": 400, "log10_per_second": {"r²SCAN+rVV10": -3.8, "HSE06-D3(BJ)": -4.2, "rev-vdW-DF2": -3.5, "RPBE": null}, "spread_in_decades": 0.7}]}]}, "notes": ["A separate search over sites and conformers found no product of this equation alone that lies more than 0.05 eV below this path's.", "HSE06-D3(BJ)'s exact exchange is on VASP's coarser grid (PRECFOCK = Fast). "], "states": {"about": "All of these are r²SCAN+rVV10's, unless a key names another method. An atom's number is its place in the cell, and a bonded neighbour is any atom within about 1.3 times the sum of the covalent radii, which at a saddle can be a mere contact. Energies count from the surface before the step, with any arriving gas far away. An imaginary wavenumber is from DFT's curvature along a direction that the optimiser's model gave, so its size is roughly a lower limit. Stiff vibrations are the harmonic ones above 1300 cm⁻¹, of the atoms around the reacting bonds alone. A slab's gap and edges are those of the whole thin slab at its k-points, surface states and underside included, so they aren't the material's own. Where a molecule has no bound empty level, its LUMO is a state of its box. The dipole is the whole cell's, and is positive where its positive end is on top. Bader's charges are from VASP's smooth valence density, in basins that critic2 found, and in tests lay up to 0.23 e from those of our DFT code (about 6% of Si's, and 10% of H's). ", "in_order": [{"state": "the surface before the step", "is": "a minimum", "lengths_Å": {"Al154–C171": 2.0}, "bonded_neighbours_Å": {"Al154": "O114 1.77, O121 1.94, C158 2.00, C171 2.00", "C171": "H179 1.10, H180 1.10, C169 1.54, Al154 2.00"}, "bader_charges_e": {"Al154": 2.36, "C171": -0.56}, "gap_eV": {"r²SCAN+rVV10": 3.97, "HSE06-D3(BJ)": 4.54}, "band_edges_from_the_vacuum_eV": {"r²SCAN+rVV10": {"highest_filled": -5.14, "lowest_empty": -1.17}, "HSE06-D3(BJ)": {"highest_filled": -5.69, "lowest_empty": -1.15}}, "dipole_e_Å": 0.18}, {"state": "the arriving gas", "is": "a molecule of H₂O", "lengths_Å": {"O181–H182": 0.96}, "stiff_vibrations_per_cm": [1629, 3778, 3882], "bonded_neighbours_Å": {"O181": "H182 0.96, H183 0.96", "H182": "O181 0.96"}, "bader_charges_e": {"O181": -1.25, "H182": 0.62}, "homo_lumo_gap_eV": {"r²SCAN+rVV10": 7.19, "HSE06-D3(BJ)": 7.95}}, {"state": "the adsorbed complex", "is": "a minimum off the path, the lowest that was found with the gas whole, which may lie at another site", "energy_eV": -0.75, "lengths_Å": {"O181–H182": 0.99, "H182–O129": 1.72, "O181–H141": 1.9}, "bonded_neighbours_Å": {"O129": "H151 0.98, Al110 1.82, Al101 1.95", "H141": "O122 0.97", "O181": "H183 0.96, H182 0.99", "H182": "O181 0.99"}, "bader_charges_e": {"O129": -1.51, "H141": 0.66, "O181": -1.31, "H182": 0.67, "sum over the atoms from the gas": -0.02}, "gap_eV": {"r²SCAN+rVV10": 4.06, "HSE06-D3(BJ)": 4.67}, "dipole_e_Å": 0.16}, {"state": "the path's start", "is": "a minimum", "energy_eV": -0.44, "lengths_Å": {"H182–C171": 3.44, "Al154–O181": 1.99, "O181–H182": 1.02, "Al154–C171": 2.01}, "other_bonds_since_the_reactants": "O121–Al154 parted"}, {"state": "the saddle", "is": "a saddle", "energy_eV": 0.04, "lengths_Å": {"H182–C171": 1.61, "Al154–O181": 2.08, "O181–H182": 1.1, "Al154–C171": 2.19}, "angles_deg": {"O181–H182–C171": 159, "Al154–C171–H182": 58, "H182–O181–Al154": 65, "C171–Al154–O181": 77}, "imaginary_wavenumber_per_cm": 513, "bonded_neighbours_Å": {"Al154": "O114 1.82, O121 2.04, O128 2.06, O181 2.08, H182 1.91, C158 2.04, C171 2.19", "C171": "H179 1.10, H180 1.11, C169 1.53, Al154 2.19", "O181": "H183 0.96, H182 1.10, Al154 2.08", "H182": "O181 1.10, Al154 1.91"}, "bader_charges_e": {"Al154": 2.43, "C171": -0.54, "O181": -1.35, "H182": 0.55}, "gap_eV": {"r²SCAN+rVV10": 3.86, "HSE06-D3(BJ)": 4.39}, "dipole_e_Å": 0.29, "other_bonds_since_the_reactants": "O128–Al154 formed"}, {"state": "the path's end", "is": "a minimum", "energy_eV": -2.21, "lengths_Å": {"H182–C171": 1.09, "Al154–O181": 1.78, "O181–H182": 4.4, "Al154–C171": 4.3}, "bonded_neighbours_Å": {"Al154": "O114 1.77, O181 1.78, O128 1.91, O121 2.36, C158 1.99", "C171": "H179 1.09, H182 1.09, H180 1.10, C169 1.53", "O181": "H183 0.96, Al154 1.78", "H182": "C171 1.09"}, "bader_charges_e": {"Al154": 2.42, "C171": 0.03, "O181": -1.46, "H182": -0.02}, "gap_eV": {"r²SCAN+rVV10": 4.67, "HSE06-D3(BJ)": 5.24}, "dipole_e_Å": 0.47, "other_bonds_since_the_reactants": "O128–Al154 formed, and O121–Al154 parted"}, {"state": "the surface after the step", "is": "a minimum", "lengths_Å": {"Al154–O181": 1.78}, "stiff_vibrations_per_cm": [1429, 2949, 2999, 3638, 3891], "bonded_neighbours_Å": {"Al154": "O114 1.77, O181 1.78, O128 1.91, O121 2.35, C158 1.98", "O181": "H183 0.96, Al154 1.78"}, "bader_charges_e": {"Al154": 2.42, "O181": -1.46}, "gap_eV": {"r²SCAN+rVV10": 4.63, "HSE06-D3(BJ)": 5.22}, "band_edges_from_the_vacuum_eV": {"r²SCAN+rVV10": {"highest_filled": -5.54, "lowest_empty": -0.91}, "HSE06-D3(BJ)": {"highest_filled": -6.17, "lowest_empty": -0.96}}, "dipole_e_Å": 0.4, "other_bonds_since_the_reactants": "O128–Al154 formed, and O121–Al154 parted"}, {"state": "the leaving gas", "is": "a molecule of C₄H₁₀", "lengths_Å": {"H182–C171": 1.09}, "stiff_vibrations_per_cm": [1328, 1391, 1483, 1485, 2990, 3005, 3075, 3086], "bonded_neighbours_Å": {"C171": "H182 1.09, H179 1.09, H180 1.10, C169 1.53", "H182": "C171 1.09"}, "bader_charges_e": {"C171": 0.07, "H182": -0.03}, "homo_lumo_gap_eV": {"r²SCAN+rVV10": 7.74, "HSE06-D3(BJ)": 8.12}}]}, "structures": {"about": "Positions in Å of the reacting groups and the atoms that hold them, with the vacuum along +z. The slab is periodic in its plane, so two bonded atoms may be printed a cell apart. The minima and saddles are r²SCAN+rVV10's.", "the path's start": "O114 1.61 6.68 12.65; O121 0.64 4.37 12.70; O128 3.21 4.66 12.56; Al154 1.46 6.31 14.37; C158 2.22 4.94 15.60; C168 0.57 7.88 17.39; C169 -0.39 6.86 16.79; C170 -1.81 7.17 17.23; C171 -0.29 6.78 15.25; H172 1.62 7.57 17.29; H173 0.43 8.87 16.91; H174 0.39 8.03 18.46; H175 -0.11 5.87 17.20; H176 -2.52 6.43 16.83; H177 -1.92 7.19 18.32; H178 -2.12 8.15 16.85; H179 -1.02 6.04 14.91; H180 -0.69 7.73 14.86; O181 2.46 7.97 14.82; H182 2.35 8.63 14.05; H183 2.16 8.38 15.64", "the saddle": "O114 1.61 6.57 12.59; O121 0.69 4.34 12.70; O128 3.20 4.68 12.66; Al154 1.82 5.44 14.00; C158 2.05 3.94 15.35; C168 1.09 7.00 17.66; C169 0.06 6.47 16.67; C170 -1.30 7.11 16.94; C171 0.50 6.67 15.22; H172 2.05 6.47 17.58; H173 1.29 8.06 17.47; H174 0.75 6.91 18.70; H175 -0.05 5.38 16.85; H176 -2.06 6.71 16.26; H177 -1.65 6.94 17.97; H178 -1.25 8.19 16.79; H179 -0.32 6.30 14.58; H180 0.49 7.76 15.01; O181 3.15 6.72 14.95; H182 2.09 6.87 15.22; H183 3.55 6.27 15.71", "the path's end": "O114 1.62 6.59 12.60; O121 0.73 4.30 12.57; O128 3.25 4.63 12.75; Al154 2.13 5.59 13.97; C158 0.98 4.84 15.41; C168 -2.48 8.02 17.75; C169 -1.85 7.17 16.65; C170 -2.92 6.49 15.81; C171 -0.93 8.01 15.78; H172 -1.72 8.49 18.38; H173 -3.09 8.81 17.32; H174 -3.12 7.42 18.40; H175 -1.24 6.38 17.12; H176 -2.46 5.88 15.02; H177 -3.57 5.84 16.41; H178 -3.57 7.24 15.33; H179 -0.50 7.41 14.97; H180 -1.48 8.85 15.34; O181 3.48 6.40 14.80; H182 -0.10 8.43 16.36; H183 3.41 6.52 15.75"}, "run_times": ["search for the lowest product with the learned potential PET-MAD and D3(BJ), 2 runs (183 to 194 atoms): 715 to 1,038 s each on 16 vCPUs (AMD EPYC).", "first guesses at the step's saddles with the learned potential PET-MAD and D3(BJ), 2 runs (183 to 194 atoms): 940 to 1,198 s each on 16 vCPUs (AMD EPYC).", "relaxations with a learned potential, and not DFT, 3 runs (169 to 183 atoms): 21 to 52 s each on one shared H100.", "checks of the proposed structures with the learned potential PET-MAD and D3(BJ), 3 runs (183 to 194 atoms): 85 to 615 s each on 8 vCPUs (AMD EPYC, Intel Xeon).", "r²SCAN+rVV10 relaxation in VASP, with the learned potential PET-MAD choosing the steps, 18 runs (154 to 183 atoms): 265 to 1,150 s each on 32 vCPUs (AMD EPYC, Intel Xeon).", "r²SCAN+rVV10 single point in VASP, after a rough start in RPBE, 21 runs (154 to 183 atoms): 294 to 1,391 s each on 32 vCPUs (AMD EPYC, Intel Xeon).", "r²SCAN+rVV10 relaxation of a molecule in VASP, with the learned potential PET-MAD choosing the steps, 6 runs (3 to 40 atoms): 92 to 8,448 s each on 8 vCPUs (AMD EPYC, Intel Xeon).", "r²SCAN+rVV10 single point of a molecule in VASP, after a rough start in RPBE, 4 runs (3 to 40 atoms): 86 to 541 s each on 8 vCPUs (AMD EPYC, Intel Xeon).", "relaxations with the learned potential PET-MAD and D3(BJ), 2 runs (169 to 180 atoms): 274 to 375 s each on 16 vCPUs (AMD EPYC).", "search for the step's paths with the learned potential PET-MAD and D3(BJ) (183 atoms): 15,267 s on 16 vCPUs (AMD EPYC).", "searches for saddles and their ends with a learned potential, and not DFT, 3 runs (183 atoms): 33 to 660 s each on one shared H100.", "turning groups about their bonds, with no energies: 4 s on 4 vCPUs (Intel Xeon).", "r²SCAN+rVV10 search for saddles and their ends in VASP, with the learned potential PET-MAD choosing the steps (183 atoms): 28,018 s on 32 vCPUs (Intel Xeon).", "rev-vdW-DF2 single point of a molecule in VASP, after a rough start in RPBE, 2 runs (3 to 14 atoms): 31 to 47 s each on 8 vCPUs (AMD EPYC).", "RPBE single point of a molecule in VASP, after a rough start in RPBE, 2 runs (3 to 14 atoms): 17 to 27 s each on 8 vCPUs (AMD EPYC).", "HSE06-D3(BJ) single point of a molecule in VASP, after a rough start in RPBE, 2 runs (3 to 14 atoms): 25 to 36 s each on 8 vCPUs (AMD EPYC).", "rev-vdW-DF2 single point in VASP, after a rough start in RPBE, 5 runs (169 to 183 atoms): 264 to 339 s each on 16 vCPUs (AMD EPYC, Intel Xeon).", "RPBE single point in VASP, after a rough start in RPBE, 5 runs (169 to 183 atoms): 203 to 340 s each on 16 vCPUs (AMD EPYC, Intel Xeon).", "HSE06-D3(BJ) single point in VASP, after a rough start in RPBE, 5 runs (169 to 183 atoms): 800 to 938 s each on 32 vCPUs (AMD EPYC, Intel Xeon).", "r²SCAN+rVV10 force constants by finite differences in VASP, 5 runs (169 to 183 atoms): 5,196 to 11,400 s each on 32 vCPUs (AMD EPYC, Intel Xeon).", "r²SCAN+rVV10 force constants by finite differences in VASP, 2 runs (3 to 14 atoms): 363 to 973 s each on 8 vCPUs (AMD EPYC)."]}